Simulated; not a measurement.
{"property": "migration barrier of a dopant or an impurity", "host": "TiO2", "host_structure": "anatase", "guest": "F", "defect": "interstitial F", "charge": -1, "unpaired_electrons": 0, "choice_of_charge": "A rough first look in r²SCAN tried the charges +1 and −1. This one was taken as the lowest of those over part of the gap. It needn't be the stable one at a given Fermi level.", "definition": "The highest point of the lowest path that was found on which the guest can travel without end in at least one direction, counted from the defect's lowest form (a form is a relaxed local minimum), at a fixed charge and spin. As for diffusion in equilibrium, the path needn't pass through that form, though a guest that starts there has to get out of it first. The guest may take a host atom's site while that atom stays beside it (within 3.3 Å for the lowest form, unless the path has a lower one, and about 4.7 Å on the way, or 0.3 Å more in the larger cell). It leaves out the energy to form the defect, and any trapping at others.", "method": "Plane-wave PAW DFT in our DFT code, on the host's r²SCAN lattice, with the supercell fixed and all atoms free. Forms were relaxed from many starts and joined by climbing-image elastic bands, in r²SCAN at 420 eV, in 96 sites with one mean-value k-point. The search then went on from its low forms and hops in 216 sites with one mean-value k-point. In all it took 83 relaxations and 54 bands in r²SCAN. r²SCAN's barrier is from single points on the deciding structures, at 520 eV with 2×2×2 k-points. HSE06's adds to each of those the change from r²SCAN to HSE06 in the 96-site cell, where both relaxed the forms and the bands. HSE06 had no search of its own. The barrier has no spin polarisation. Single points at 420 eV, with the searches' k-points, then tested the lowest form and the highest saddle against r²SCAN's triplet and, if that lay under 2.5 eV above, against a start with opposite spins. Warnings about magnetism can come from those. A charged cell has a uniform background, and no correction, which would nearly cancel in a barrier. There is no zero-point, thermal, spin–orbit or added dispersion term.", "known_errors": "Against measured barriers of interstitials, r²SCAN missed 13 in covalent semiconductors, mostly silicon, by 0.11 eV on average (at worst 0.75 too low); 5 of H, Li and He in TiO₂, SnO₂ and In₂O₃ by 0.42 eV on average (at worst 1.15 too low); and 10 loosely measured ones, most in nitrides, by 0.43 eV on average (at worst 1.15 too low). HSE06 did about as well. None was of a halogen or in HfO₂, ZrO₂ or Al₂O₃, and a measured barrier can include trapping or be along a harder direction. The search can miss a lower form or path. A second one, with other random starts and twice the effort, moved 3 of 97 barriers by over 0.1 eV. VASP, on the same structures, came within 0.02 eV of 18 r²SCAN barriers of closed-shell defects in hosts with a gap, on average, and 0.11 at worst.", "migration_barrier_eV": {"r2SCAN": 0.16, "HSE06": 0.2}, "r2SCAN_barrier_is_for_travel": "in all three dimensions", "directions": {"about": "These are r²SCAN's as relaxed, and those by extent count from form A. Directions and planes are in the conventional cell, and stand for their equivalents, which together may span more dimensions than one path does. All but the lowest had a lighter search, and so are upper bounds.", "r2SCAN_barriers_by_extent_of_travel_eV": {"in all three dimensions": 0.16}}, "path": {"about": "Structures and energies here are r²SCAN's as relaxed, before the final single points, and energies count from form A. A letter stands for all of a form's copies by symmetry, and a hop may be taken either way. Up to five of the lowest forms are listed, with those on the path. Other atoms than those named may lie well off their sites.", "forms": {"A": {"r2SCAN_energy_eV": 0.0, "is": "F between the sites. Nearest to the guest are 2 Ti at 2.05 Å, 3 O at 2.19 to 2.34 Å and 1 O at 2.55 Å."}, "B": {"r2SCAN_energy_eV": 0.02, "is": "F between the sites. Nearest to the guest are 2 Ti at 2.01 to 2.03 Å and 4 O at 2.24 to 2.33 Å."}, "C": {"r2SCAN_energy_eV": 0.04, "is": "F between the sites. Nearest to the guest are 2 Ti at 2.04 to 2.05 Å, 1 O at 2.13 Å and 5 O at 2.36 to 2.53 Å."}, "D": {"r2SCAN_energy_eV": 0.15, "is": "F between the sites. Nearest to the guest are 3 Ti at 2.15 to 2.26 Å, 1 O at 2.16 Å and 6 O at 2.38 to 2.63 Å."}, "E": {"r2SCAN_energy_eV": 0.59, "is": "F 0.4 Å from a site of O, with a displaced O atom 2.4 Å from it. Nearest to the guest are 3 Ti at 2.04 to 2.20 Å and 2 O at 2.41 to 2.45 Å."}}, "hops": [{"hop": 1, "between": ["B", "A"], "largest_moves": "F by 0.7 Å", "r2SCAN_energies_along_it_eV": [0.02, 0.05, 0.1, 0.03, 0.0]}, {"hop": 2, "between": ["B", "D"], "largest_moves": "F by 1.0 Å", "r2SCAN_energies_along_it_eV": [0.02, 0.03, 0.11, 0.16, 0.15], "is_the_highest": true}, {"hop": 3, "between": ["B", "C"], "largest_moves": "F by 0.6 Å", "r2SCAN_energies_along_it_eV": [0.02, 0.02, 0.1, 0.02, 0.04]}, {"hop": 4, "between": ["A", "C"], "largest_moves": "F by 1.0 Å", "r2SCAN_energies_along_it_eV": [0.0, 0.03, 0.06, 0.05, 0.04]}], "a_sequence_of_hops_that_repeats": [1, 2, 2, 3, 4], "at_the_highest_saddle": "Nearest to the guest are 2 Ti at 2.10 to 2.14 Å, 6 O at 2.18 to 2.58 Å and 1 Ti at 2.39 Å.", "in_HSE06": "Its value is from another path than this one, which comes close in r²SCAN."}, "r2SCAN_as_relaxed_by_sites_in_the_supercell_eV": {"96": 0.16, "216": 0.16, "96, for the larger cell's form and saddle": 0.15}, "structures": {"about": "The cells are the host's r²SCAN ones. The atoms are those within 4.5 Å of the guest, in Å from it, as r²SCAN relaxed them. The saddle needn't lie beside the lowest form.", "space_group": "I4_1/amd (141)", "conventional_cell_ang": [[3.778, 0.0, 0.0], [0.0, 3.778, 0.0], [0.0, 0.0, 9.583]], "supercell_ang": [[0.0, 11.334, -9.583], [-11.334, 0.0, -9.583], [-11.334, 0.0, 9.583]], "lowest_form": ["F 0.00 0.00 0.00", "Ti 1.08 -1.67 0.49", "Ti 1.08 1.67 0.49", "O 1.84 0.00 1.18", "O -0.84 2.18 0.06", "O -0.84 -2.18 0.06", "O -0.88 0.00 -2.39", "O 1.06 -1.85 -1.52", "O 1.06 1.85 -1.52", "O -2.62 0.00 0.90", "Ti -0.82 -1.90 -1.90", "Ti -0.82 1.90 -1.90", "O 0.90 1.83 2.45", "O 0.90 -1.83 2.45", "Ti 1.14 0.00 2.99", "Ti -2.66 -1.90 0.49", "Ti -2.66 1.91 0.49", "O -0.81 0.00 3.34", "O 2.95 -1.97 0.03", "O 2.95 1.97 0.03", "O -2.71 -1.85 -1.50", "O -2.71 1.85 -1.50", "O 2.97 0.00 -2.34", "Ti -2.68 0.00 2.89", "O 1.13 -3.72 0.90", "O 1.13 3.72 0.90", "Ti 2.94 -1.90 -1.93", "Ti 2.94 1.90 -1.93", "O -2.69 1.89 2.48", "O -2.69 -1.89 2.48", "Ti -0.81 0.00 -4.30", "O -0.81 -1.90 -3.92", "O -0.81 1.90 -3.92"], "highest_saddle": ["F 0.00 0.00 0.00", "Ti 1.27 -1.55 0.62", "Ti 1.26 0.15 -1.73", "O 2.16 0.17 0.21", "O -0.62 -1.97 1.13", "O -0.64 0.15 -2.28", "Ti 1.36 1.86 0.65", "O -0.59 2.13 1.10", "O 1.28 -1.72 -1.34", "O -2.56 0.14 0.27", "O 1.20 2.00 -1.31", "Ti -2.49 0.14 -1.75", "Ti -2.48 -1.75 0.67", "Ti -2.46 2.02 0.67", "O -2.45 -1.74 -1.32", "O 1.28 -1.57 2.61", "O -2.45 2.02 -1.32", "O 1.31 1.88 2.63", "O -0.65 0.14 3.48", "Ti -0.60 -1.76 3.05", "Ti -0.59 2.03 3.04", "O 1.31 -3.59 0.24", "O 3.18 -1.91 1.10", "O 3.18 0.17 -2.21", "O 1.29 0.14 -3.72", "O -2.50 -1.72 2.66", "O 3.21 2.25 1.12", "O 1.32 3.89 0.24", "O -2.49 2.02 2.65", "Ti 1.29 -3.62 -1.71", "Ti -0.61 0.14 -4.17", "O -0.60 -3.63 -2.15", "Ti 1.28 3.91 -1.70", "O -2.55 -3.64 0.23"]}, "warnings_in_any_run_including_those_set_aside": {"cutoff_below_recommended": "The cutoff of 420 eV is below the recommended 500 eV.", "changed_orbitals": "An atom's p, d or f electrons moved to other orbitals or atoms between two SCF runs.", "barrier_in_doubt": "The path is highest at an end point, so it has no barrier, to the accuracy of force_tolerance.", "neb_end_point": "The last end point is at least 0.019 eV higher than another geometry on the same side of the energy maximum, so the barrier from this end point is underestimated.", "lost_moment": "An atom or the cell lost its initial magnetic moment."}, "run_times": ["a first look at one charge, with several r²SCAN relaxations side by side, in our DFT code (97 atoms): 227 s on 16 vCPUs (AMD EPYC).", "a stretch of the search, which is many r²SCAN relaxations and elastic bands, in our DFT code, 2 runs (97 to 217 atoms): 3,617 to 6,047 s each on 16 vCPUs (AMD EPYC).", "r²SCAN single point, in our DFT code, 2 runs (97 atoms): 23 to 24 s each on 16 vCPUs (AMD EPYC).", "r²SCAN single point, at the higher cutoff and on the finer mesh, in our DFT code, 7 runs (217 atoms): 193 to 226 s each on 16 vCPUs (AMD EPYC).", "relaxations in r²SCAN and then in HSE06, in our DFT code, 3 runs (97 atoms): 100 to 108 s each on 16 vCPUs (AMD EPYC).", "elastic bands in r²SCAN and then in HSE06, with their ends' relaxations, in our DFT code, 4 runs (97 atoms): 382 to 581 s each on 16 vCPUs (AMD EPYC).", "HSE06 single point, in our DFT code (97 atoms): 91 s on 16 vCPUs (AMD EPYC).", "r²SCAN single points that test a closed shell against spin-polarised states, in our DFT code, 3 runs (97 to 217 atoms): 56 to 301 s each on 16 vCPUs (AMD EPYC)."]}